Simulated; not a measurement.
{"material": "amorphous SiO₂/largely crystalline HfO₂ with an oxide layer of 75% Sn and 25% W", "family": "dipole layers between amorphous silica and largely crystalline hafnia", "design": {"dopant": "Sn", "codopant": "W", "share": 25}, "added_cations_1e14_per_cm2": {"Sn": 5.44, "W": 1.81}, "method": "Learned potentials made this structure. NEP89 quenched the two films, and PET-MAD relaxed them, and then, with every mass set to 25 u, melted the middle of the stack at 5000 K, held it at 3200 K for 4.5 ps, cooled it to 1400 K in 9 ps and then to 100 K, and relaxed it. r²SCAN at 500 eV (PAW, Γ point, dipole correction) then relaxed it for up to 12 steps, towards 0.12 eV/Å. Atoms tagged 0 stayed where the potentials put them, and those tagged 2 moved as one body. The undoped stacks' and crystalline oxides' values were calculated beforehand in the DFT code, with the same PAW files. A threshold shift is the vacuum step of a blank, which is the same stack with a layer of HfO₂, less this stack's.", "check_against_measurements": "This method missed its check: for six elements, differences between mean shifts were 0.32 V off, where 0.25 was allowed and predicting no change gives 0.44. That supports a large change's direction, and not its size. The other quantities are unchecked. No measured shift was compared for Sn. No measured shift was compared for W.", "limits": "There is no silicon channel, gate metal or fixed charge, and the layer was put at the interface by hand. The potentials have no explicit long-range electrostatics. PET-MAD's energies favour large dipoles more than r²SCAN's do, so it probably exaggerates differences between layers. The slab's free faces can set its gap. The melt's height is fixed by an assumed volume for each oxide, which the added thickness mostly repeats.", "note": "This is one small glass. Its step scatters from glass to glass by 0.6 to 1.2 V, depending on the layer, so only the mean of many is a prediction. A state's shares are as the DFT code divides it among the atoms, and another division would give other shares.", "zero_of_the_shifts": "The blank only adds HfO₂ to HfO₂, which should shift nothing, yet its vacuum step lies 0.26 ± 0.05 V from that of the stack with no layer, for an unknown cause. So the zero of these shifts is unsure by about that much, and those from the blank were mostly more negative than the measured ones. This layer's mean shift is negative from the blank and positive from the stack with no layer, so the calculation doesn't show which way it moves a threshold.", "threshold_shift_of_all_cells_V": {"mean": -0.111, "standard_error": 0.076, "cells": 116, "mean_from_the_stack_with_no_layer": 0.153}, "r2SCAN": {"vacuum_step_hafnia_less_silica_eV": -0.598, "slab_gap_eV": 3.315, "highest_filled_state_shares": {"Si": 0.0, "O": 0.95, "Hf": 0.04, "Sn": 0.01, "W": 0.0}, "lowest_empty_state_shares": {"Si": 0.04, "O": 0.53, "Hf": 0.02, "Sn": 0.27, "W": 0.14}, "threshold_shift_V": -1.494, "largest_force_left_eV_per_angstrom": 0.063, "dopants": {"Sn": {"effective_coordination_number": 5.04, "oxygen_bond_angstrom": 2.027, "share_of_its_oxygens_on_Si": 0.27, "share_of_its_oxygens_on_Hf": 0.5}, "W": {"effective_coordination_number": 4.02, "oxygen_bond_angstrom": 1.793, "share_of_its_oxygens_on_Si": 0.12, "share_of_its_oxygens_on_Hf": 0.38}}, "Si_O_Si_bridges": 42, "oxygens_on_one_Si": 11, "O_O_bonds": 0}, "structure_from_the_learned_potentials": {"cell_angstrom": [10.5, 10.5, 30.0], "elements": "Si O Si Si Si O O O O Si O O Si O O O O O Si O O Si O O Si Si O Si O Si O O O O Si O O Si O Si O O O Si Si O Si Si Si O Si O O O Si O O O O O O O O Si O O O O O Si O O O Hf Hf Hf Hf Hf Hf O Hf O Hf O O O O O Hf Hf O O O O Hf O O O Hf O O O O O Hf O O O O Hf Hf Hf Hf O O O O O O O O Hf O Hf O O O Hf O O O O Hf O O O O Hf O Hf O O Hf O O Sn Sn Sn Sn W Sn O O O Sn O O W O O O O O O O O O O O O", "tags": "11110110001110111110001100100110001001000111100100111100011001000011011112122121111121212221122221111212121121221211221111211221112211222222122211111111111111111111111111", "positions_angstrom": [[8.068, 7.502, 14.308], [2.762, 9.629, 12.758], [5.23, 6.986, 10.56], [2.241, 7.329, 9.64], [8.864, 7.868, 6.497], [0.323, 2.001, 12.038], [1.78, 6.098, 10.53], [5.533, 2.681, 6.834], [7.373, 4.471, 6.194], [2.384, 2.802, 9.05], [1.086, 0.3, 14.256], [9.222, 3.651, 10.418], [6.191, 4.988, 15.003], [10.433, 10.126, 8.725], [4.529, 10.144, 10.7], [8.718, 1.146, 9.932], [9.024, 8.214, 10.417], [3.486, 1.874, 9.832], [7.982, 7.399, 9.512], [9.747, 3.645, 5.545], [7.304, 3.575, 8.638], [9.928, 2.061, 5.926], [5.27, 4.52, 13.72], [7.467, 9.977, 11.498], [4.35, 5.27, 8.954], [6.373, 3.944, 7.345], [9.887, 9.592, 12.616], [0.784, 9.171, 7.713], [3.167, 4.187, 8.835], [1.583, 5.727, 12.143], [2.447, 8.684, 10.439], [6.188, 0.344, 5.816], [8.029, 0.079, 7.661], [1.421, 7.861, 8.398], [0.123, 3.325, 11.176], [2.064, 2.247, 7.586], [4.922, 0.519, 8.168], [3.729, 3.934, 13.687], [10.311, 8.581, 6.576], [8.949, 4.845, 6.327], [3.718, 6.763, 9.034], [1.222, 7.097, 12.846], [3.604, 2.399, 13.089], [8.567, 4.433, 9.206], [4.814, 0.935, 9.769], [1.906, 10.106, 7.03], [2.13, 1.106, 6.453], [7.604, 1.064, 11.138], [5.07, 1.144, 6.668], [5.334, 5.141, 7.686], [3.574, 9.138, 11.486], [4.455, 7.731, 11.712], [6.177, 1.542, 10.439], [8.048, 5.834, 9.81], [7.746, 10.481, 6.055], [3.649, 1.097, 5.87], [9.071, 6.394, 5.822], [5.196, 5.389, 10.372], [6.854, 6.292, 18.932], [9.815, 1.931, 7.554], [0.899, 1.515, 5.455], [2.905, 4.968, 12.713], [9.45, 4.824, 7.884], [9.256, 0.728, 8.493], [8.181, 7.773, 7.982], [7.981, 8.925, 5.615], [3.174, 3.839, 15.196], [8.132, 1.758, 12.494], [8.751, 1.072, 5.338], [8.622, 8.908, 11.844], [6.416, 7.778, 9.893], [1.11, 3.122, 9.908], [1.649, 5.928, 20.94], [6.847, 9.162, 24.233], [2.763, 9.312, 16.853], [8.597, 6.578, 23.134], [5.094, 1.327, 23.131], [4.918, 2.284, 19.434], [5.095, 6.576, 23.135], [3.907, 5.93, 18.648], [6.914, 4.973, 20.475], [8.71, 9.107, 20.372], [8.897, 2.427, 19.494], [9.591, 7.694, 14.754], [1.594, 10.457, 24.602], [8.477, 1.112, 20.954], [10.35, 5.17, 22.655], [3.013, 3.527, 19.244], [10.346, 9.165, 24.234], [1.595, 6.577, 23.138], [10.342, 10.419, 22.65], [3.485, 8.735, 18.728], [1.642, 1.089, 21.021], [3.344, 10.414, 22.647], [10.346, 3.913, 24.236], [6.847, 2.44, 22.844], [1.593, 2.763, 24.659], [5.148, 3.856, 20.684], [6.854, 2.444, 17.035], [8.5, 6.414, 21.043], [0.23, 3.421, 19.676], [8.597, 8.014, 24.661], [10.394, 0.854, 19.126], [5.095, 10.455, 24.604], [10.442, 10.054, 20.664], [10.347, 7.695, 22.844], [5.156, 5.526, 16.14], [6.993, 3.697, 15.568], [8.594, 10.456, 24.608], [3.453, 5.121, 20.476], [8.597, 1.327, 23.133], [3.346, 9.163, 24.232], [3.274, 9.991, 20.507], [1.595, 8.017, 24.662], [8.616, 3.951, 20.798], [6.372, 0.976, 18.908], [6.848, 10.413, 22.648], [3.345, 7.689, 22.846], [5.065, 6.392, 20.944], [1.544, 8.988, 20.615], [9.977, 6.427, 18.921], [6.755, 10.208, 20.414], [10.345, 2.447, 22.841], [5.115, 7.598, 19.219], [1.29, 2.347, 17.178], [6.846, 7.69, 22.844], [8.592, 5.205, 24.605], [3.689, 4.576, 17.027], [6.37, 0.667, 16.161], [1.619, 5.072, 16.767], [5.096, 2.763, 24.658], [3.342, 5.162, 22.652], [10.243, 5.295, 20.479], [5.039, 1.029, 21.05], [6.843, 5.164, 22.65], [3.345, 2.44, 22.844], [5.094, 5.204, 24.608], [3.344, 3.912, 24.235], [8.597, 2.764, 24.661], [1.593, 1.329, 23.13], [5.05, 9.004, 20.759], [5.096, 8.014, 24.658], [6.846, 3.911, 24.233], [1.595, 5.206, 24.614], [2.037, 8.276, 15.378], [9.841, 1.309, 13.589], [1.615, 2.029, 19.178], [9.679, 0.0, 16.963], [0.71, 8.642, 13.97], [0.476, 3.727, 16.349], [3.059, 0.724, 13.945], [7.948, 7.701, 12.692], [8.63, 1.616, 17.576], [6.689, 8.801, 18.896], [8.431, 7.646, 18.94], [7.307, 6.122, 14.651], [4.876, 2.957, 17.448], [5.671, 9.756, 15.349], [5.057, 10.243, 13.746], [9.52, 4.054, 17.214], [3.685, 0.279, 15.787], [9.044, 0.419, 15.136], [4.818, 8.575, 16.396], [0.398, 4.636, 12.082], [1.075, 10.135, 17.234], [0.012, 3.078, 14.72], [7.105, 8.718, 14.919], [3.31, 0.914, 19.0], [7.074, 3.393, 18.909], [8.951, 8.774, 17.402]]}, "structure_after_r2SCAN": {"cell_angstrom": [10.5, 10.5, 30.0], "elements": "Si O Si Si Si O O O O Si O O Si O O O O O Si O O Si O O Si Si O Si O Si O O O O Si O O Si O Si O O O Si Si O Si Si Si O Si O O O Si O O O O O O O O Si O O O O O Si O O O Hf Hf Hf Hf Hf Hf O Hf O Hf O O O O O Hf Hf O O O O Hf O O O Hf O O O O O Hf O O O O Hf Hf Hf Hf O O O O O O O O Hf O Hf O O O Hf O O O O Hf O O O O Hf O Hf O O Hf O O Sn Sn Sn Sn W Sn O O O Sn O O W O O O O O O O O O O O O", "tags": "11110110001110111110001100100110001001000111100100111100011001000011011112122121111121212221122221111212121121221211221111211221112211222222122211111111111111111111111111", "positions_angstrom": [[7.627, 7.661, 14.407], [2.702, 9.723, 12.684], [5.133, 7.014, 10.52], [2.253, 7.407, 9.651], [8.864, 7.868, 6.497], [0.225, 2.056, 12.069], [1.736, 6.276, 10.62], [5.533, 2.681, 6.834], [7.373, 4.471, 6.194], [2.384, 2.802, 9.05], [0.85, 0.322, 14.192], [9.2, 3.618, 10.358], [5.772, 5.153, 14.964], [10.433, 10.126, 8.725], [4.595, 10.22, 10.736], [8.701, 1.148, 9.92], [8.83, 8.227, 10.529], [3.46, 1.865, 9.825], [7.9, 7.412, 9.51], [9.747, 3.645, 5.545], [7.304, 3.575, 8.638], [9.928, 2.061, 5.926], [4.946, 4.622, 13.658], [7.276, 10.101, 11.419], [4.35, 5.27, 8.954], [6.373, 3.944, 7.345], [9.588, 9.665, 12.685], [0.784, 9.171, 7.713], [3.167, 4.187, 8.835], [1.342, 5.873, 12.186], [2.532, 8.818, 10.314], [6.188, 0.344, 5.816], [8.029, 0.079, 7.661], [1.421, 7.861, 8.398], [0.08, 3.351, 11.162], [2.064, 2.247, 7.586], [4.922, 0.519, 8.168], [3.429, 3.994, 13.687], [10.311, 8.581, 6.576], [8.949, 4.845, 6.327], [3.718, 6.763, 9.034], [0.852, 7.195, 12.916], [3.299, 2.482, 13.05], [8.549, 4.452, 9.196], [4.811, 0.975, 9.751], [1.906, 10.106, 7.03], [2.13, 1.106, 6.453], [7.53, 1.168, 11.072], [5.07, 1.144, 6.668], [5.334, 5.141, 7.686], [3.574, 9.24, 11.464], [4.396, 7.788, 11.682], [6.143, 1.689, 10.344], [8.021, 5.848, 9.801], [7.746, 10.481, 6.055], [3.649, 1.097, 5.87], [9.071, 6.394, 5.822], [5.155, 5.407, 10.389], [6.098, 6.619, 19.0], [9.815, 1.931, 7.554], [0.899, 1.515, 5.455], [2.614, 5.112, 12.821], [9.45, 4.824, 7.884], [9.256, 0.728, 8.493], [8.181, 7.773, 7.982], [7.981, 8.925, 5.615], [2.915, 3.851, 15.204], [8.015, 1.87, 12.43], [8.751, 1.072, 5.338], [8.338, 8.997, 11.888], [6.315, 7.769, 9.802], [1.128, 3.133, 9.94], [0.849, 6.09, 20.995], [6.04, 9.33, 24.321], [2.173, 9.59, 16.943], [7.79, 6.746, 23.222], [4.287, 1.494, 23.219], [4.043, 2.472, 19.554], [4.288, 6.743, 23.223], [3.222, 6.088, 18.677], [6.18, 5.219, 20.518], [7.901, 9.243, 20.535], [8.028, 2.607, 19.63], [9.15, 7.829, 14.867], [0.787, 10.625, 24.69], [7.755, 1.228, 21.092], [9.543, 5.337, 22.742], [2.187, 3.631, 19.599], [9.539, 9.332, 24.322], [0.788, 6.744, 23.226], [9.535, 10.586, 22.737], [2.688, 8.931, 18.825], [0.81, 1.263, 21.086], [2.536, 10.582, 22.735], [9.539, 4.08, 24.323], [6.04, 2.607, 22.931], [0.786, 2.931, 24.747], [4.443, 4.068, 20.672], [6.212, 2.733, 17.172], [7.715, 6.564, 21.139], [-0.649, 3.621, 19.674], [7.79, 8.181, 24.749], [9.59, 1.002, 19.171], [4.288, 10.622, 24.692], [9.627, 10.225, 20.763], [9.54, 7.863, 22.931], [4.701, 5.807, 16.018], [6.428, 3.838, 15.619], [7.786, 10.623, 24.696], [2.681, 5.342, 20.544], [7.79, 1.495, 23.221], [2.539, 9.33, 24.32], [2.464, 10.168, 20.598], [0.788, 8.184, 24.75], [7.796, 4.078, 20.981], [5.869, 1.486, 19.191], [6.04, 10.58, 22.736], [2.538, 7.856, 22.934], [4.288, 6.603, 21.009], [0.739, 9.168, 20.725], [9.147, 6.612, 19.015], [6.001, 10.434, 20.548], [9.538, 2.614, 22.928], [4.371, 7.85, 19.276], [0.562, 2.693, 17.298], [6.04, 7.857, 22.932], [7.786, 5.372, 24.693], [3.238, 4.902, 16.918], [5.92, 0.765, 16.483], [1.24, 5.322, 16.502], [4.289, 2.93, 24.746], [2.535, 5.33, 22.74], [9.441, 5.458, 20.562], [4.214, 1.191, 21.114], [6.036, 5.331, 22.738], [2.538, 2.607, 22.932], [4.286, 5.372, 24.696], [2.537, 4.079, 24.323], [7.79, 2.931, 24.749], [0.786, 1.496, 23.218], [4.271, 9.209, 20.826], [4.289, 8.182, 24.746], [6.039, 4.078, 24.321], [0.788, 5.374, 24.702], [1.574, 8.397, 15.53], [9.636, 1.403, 13.592], [0.774, 2.234, 19.266], [9.09, 0.354, 17.067], [0.289, 8.706, 14.089], [0.013, 4.01, 16.19], [2.809, 0.787, 13.913], [7.528, 7.929, 12.796], [8.07, 2.051, 17.549], [5.927, 9.144, 18.966], [7.68, 7.925, 18.984], [6.934, 6.223, 14.622], [4.219, 3.258, 17.631], [5.242, 9.88, 15.614], [4.81, 10.425, 13.962], [9.028, 4.633, 16.732], [3.268, 0.418, 15.834], [8.742, 0.572, 15.136], [4.289, 8.768, 16.672], [0.223, 4.736, 11.988], [0.507, 10.481, 17.214], [-0.27, 3.172, 14.601], [6.635, 8.765, 15.164], [2.498, 1.094, 19.06], [6.609, 3.902, 18.806], [8.359, 9.145, 17.599]]}, "run_times": ["melt and quench of 2 cells with the learned potential PET-MAD, 64 runs (170 atoms): 2,104 to 5,144 s each on 4 vCPUs (AMD EPYC, Intel Xeon).", "r²SCAN relaxation, 128 runs (170 atoms): 124 to 938 s each on 16 vCPUs (AMD EPYC, Intel Xeon).", "HSE06 single point, 3 runs (170 atoms): 432 to 1,078 s each on 16 vCPUs (AMD EPYC, Intel Xeon)."]}